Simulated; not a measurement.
{"formula": "LaZnInSe3", "space_group": "P2_1/m", "property": "orbital make-up of the electronic states", "method": {"name": "r²SCAN+rVV10, with Löwdin's projections of the states", "program": "our DFT code", "known_error": "In our tests on 61 crystals, our DFT code and VASP agreed within 0.05 eV on a centre and 1 point on a share nine times in ten, but another choice of orbitals often changes a share by 10 to 60% of itself, and typically moves a centre by 0.1 eV, or by 0.3 for an early metal's d and 0.7 for a metal's p."}, "notes": ["Our DFT code projects the states on free atoms' orbitals, made orthogonal by Löwdin's method, and our own script averages over energy, so counts and shares are approximate.", "A shell's centre is the mean energy of the middle 80% of its filled states, over all its element's atoms, and its marks are the means around their 10% and 90% points. Its count includes its share of the bonds, so a formally empty shell has one too.", "In our tests against measurement (in arXiv:1505.05245 and arXiv:2007.11150), r²SCAN put the d states of Zn and Cd 1.6 to 3.2 eV too high.", "Energies are from the valence-band top, and states are counted down to −12 eV, or −17 for La 5d, Zn 3d, In 5s, In 5p and Se 4p. A shell may have gaps between its marks, so its centre is a mean and needn't be a level. Weight in a distant band can pull a mark far out, and the centre too.", "The shares of the highest filled and the lowest empty state are means over any states that are degenerate with them. Those within 0.3 eV can differ, since a flatter band nearby can outweigh that state.", "The rest of the states lies in shells that aren't named, such as most elements' outer s, or in no orbital, as between the atoms. Most metals' empty p shells aren't projected on, so their neighbours' counts and shares take in part of that weight.", "The d shell of La is wide enough to take in part of the neighbours' states, so its weight in the filled states can be too high.", "The f shell of La is empty in the free atom, so its count is mixed in from other states, and its weight in the filled states depends much on the projection.", "r²SCAN puts the empty f levels of La too low, so their share of the lowest empty states can be too high.", "These states are calculated without spin–orbit coupling, which would split In 5p and Se 4p.", "The remaining notes are on the crystal's structure and ground state.", "The gap in r²SCAN+rVV10 is typically 20 to 30% too narrow, by our tests."], "caution": "The crystal's structure or ground state is in some doubt; see the notes after the results.", "structure": {"cell": {"a": 7.761, "b": 4.234, "c": 9.996, "beta": 99.1}, "sites": [["La", "2e", 0.2642, 0.25, 0.0857], ["Zn", "2e", 0.5384, 0.25, 0.6177], ["In", "2e", 0.8936, 0.25, 0.3414], ["Se", "2e", -0.0157, 0.25, 0.8402], ["Se", "2e", 0.3025, 0.25, 0.4156], ["Se", "2e", 0.459, 0.25, 0.8416]], "relaxed_in": "r²SCAN+rVV10", "starting_structure": "a calculated one from the Open Quantum Materials Database"}, "values": {"filled_shells": {"La 5d": {"electrons_per_atom": 1.8, "centre_eV": null, "lower_mark_eV": null, "upper_mark_eV": -1.1}, "La 4f": {"electrons_per_atom": 0.2, "centre_eV": -1.5, "lower_mark_eV": -3.2, "upper_mark_eV": -0.5}, "Zn 3d": {"electrons_per_atom": 10.0, "centre_eV": -6.89, "lower_mark_eV": -7.1, "upper_mark_eV": -6.5}, "In 5s": {"electrons_per_atom": 1.8, "centre_eV": -2.91, "lower_mark_eV": -5.2, "upper_mark_eV": -0.4}, "In 5p": {"electrons_per_atom": 1.1, "centre_eV": null, "lower_mark_eV": null, "upper_mark_eV": -0.9}, "Se 4p": {"electrons_per_atom": 4.8, "centre_eV": -2.37, "lower_mark_eV": -4.9, "upper_mark_eV": -0.9}}, "shares_within_0.3_eV_of_the_valence_band_top_percent": {"Se 4p": 59, "In 5s": 23, "In 5p": 5, "La 5d": 4, "La 4f": 3, "Zn 3d": 1, "the rest": 4}, "shares_within_0.3_eV_of_the_conduction_band_bottom_percent": {"La 5d": 40, "In 5p": 21, "La 4f": 8, "Se 4p": 8, "In 5s": 2, "the rest": 20}, "shares_of_the_highest_filled_state_percent": {"Se 4p": 57, "In 5s": 24, "In 5p": 6, "La 5d": 4, "La 4f": 4, "Zn 3d": 1, "the rest": 4}, "shares_of_the_lowest_empty_state_percent": {"La 5d": 45, "In 5p": 34, "La 4f": 3, "In 5s": 1, "Se 4p": 1, "the rest": 15}}, "ground_state": {"method": "r²SCAN+rVV10", "program": "our DFT code", "energy_above_hull_meV_per_atom": 95, "magnetic_order": "none"}, "notes_on_the_results": {"notes": ["Part of La 5d lies far down, among the s bands, which pull its lower mark down to −11.4 eV, and can pull its centre too, which comes out at −3.36 eV, so neither is given as a value.", "Part of In 5p lies far down, among the s bands, which pull its lower mark down to −12.6 eV, and can pull its centre too, which comes out at −3.90 eV, so neither is given as a value.", "The remaining notes are on the crystal's structure and ground state.", "The crystal's relaxation moved far from the starting structure."]}, "run_times": {"this_property": ["Our DFT code, r²SCAN+rVV10 single point with density of states (12 atoms, 72 k-points, 624-point k-mesh for the density of states): 78 s on 16 vCPUs (Intel Xeon)."]}}